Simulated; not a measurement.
{"formula": "YbMg2", "space_group": "P6_3/mmc", "property": "plasma frequency and Fermi velocity", "method": {"name": "r²SCAN", "program": "The DFT code and BoltzTraP2 26.3.1", "known_error": "In our tests on 28 metals, its plasma frequencies missed the measured ones by 13% in the median and were mostly too high, most of all in the magnets Fe and FeSn, at 1.7 and 2.6 times the measured."}, "notes": ["BoltzTraP2 interpolated the bands from 2464 irreducible k-points. The sums over the Fermi surface are at 300 K, without spin–orbit coupling. The plasma frequency is Drude's, unscreened. All electrons are taken to have one mean free path λ, which isn't calculated. Correlations that make electrons heavier are left out.", "The remaining notes are on the crystal's structure and ground state.", "r²SCAN binds trivalent Yb too weakly, by about 0.6 eV for each Yb atom beyond its usual error, and divalent YbCl₂ by 0.4, in our tests against measurement. It also puts Yb's filled 4f levels too high, which narrows the gap of a compound of divalent Yb or closes it."], "caution": "The crystal's structure or ground state is in some doubt; see the notes after the results.", "structure": {"cell": {"a": 6.123, "c": 9.913}, "sites": [["Yb", "4f", "1/3", "2/3", 0.0617], ["Mg", "2a", 0, 0, 0], ["Mg", "6h", 0.8308, 0.6616, 0.25]], "relaxed_in": "r²SCAN", "starting_structure": "a measured one from the Crystallography Open Database"}, "values": {"plasma_frequency_eV": 3.59, "rms_fermi_velocity_1e5_m_per_s": 4.01, "resistivity_times_mean_free_path_1e-16_ohm_m2": 16.4, "lowest_plasma_frequency_eV": 3.58, "highest_plasma_frequency_eV": 3.6, "resistivity_times_mean_free_path_along_best_axis_1e-16_ohm_m2": 16.3, "resistivity_times_mean_free_path_along_worst_axis_1e-16_ohm_m2": 16.5}, "ground_state": {"method": "r²SCAN", "program": "dft", "energy_above_hull_meV_per_atom": 0, "magnetic_order": "none"}, "notes_on_the_results": {"notes": ["The plasma frequency is 3.60 eV in the ab plane and 3.58 along c, with a root mean square of 3.59. On their own k-mesh, these sums have 0.82 states per eV and atom at the Fermi level.", "The resistivity times λ is 16.3 × 10⁻¹⁶ Ω m² in the ab plane and 16.5 along c, with a harmonic mean of 16.4.", "The remaining notes are on the crystal's structure and ground state.", "Its volume ends 5% smaller than in the measured structure from which it began, which is beyond the usual error.", "Spin–orbit coupling takes the ground state's density of states at the Fermi level from 0.93 to 1.98 per eV per atom. So large a change may come from a sharp peak, and is then unreliable."]}, "run_times": {"this_property": ["r²SCAN single point with band energies (12 atoms, 196 k-points, bands at 30 k-points): 27 s on 4 vCPUs (AMD EPYC).", "r²SCAN single point with band energies, 12 runs (12 atoms, 196 k-points): from 15 s (bands at 64 k-points) to 77 s (bands at 910 k-points) on 16 vCPUs (AMD EPYC), summing to 8.5 min.", "BoltzTraP2, band interpolation and Boltzmann transport, 6 runs (12 atoms, 36 bands): from 7 s (30 irreducible k-points) to 86 s (2,464 irreducible k-points) on 4 vCPUs (AMD EPYC), summing to 2.7 min.", "Together these used 2.5 vCPU-hours."]}}